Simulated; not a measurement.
{"material": "amorphous SiO₂/largely crystalline HfO₂ with an oxide layer of 75% Ge and 25% Gd", "family": "dipole layers between amorphous silica and largely crystalline hafnia", "design": {"dopant": "Gd", "codopant": "Ge", "share": 75}, "added_cations_1e14_per_cm2": {"Gd": 1.81, "Ge": 5.44}, "method": "Learned potentials made this structure. NEP89 quenched the two films, and PET-MAD relaxed them, and then, with every mass set to 25 u, melted the middle of the stack at 5000 K, held it at 3200 K for 4.5 ps, cooled it to 1400 K in 9 ps and then to 100 K, and relaxed it. r²SCAN in VASP at 420 eV (PAW, Γ point, dipole correction) then relaxed it for up to 12 steps, towards 0.12 eV/Å. Atoms tagged 0 stayed where the potentials put them, and those tagged 2 moved as one body. A threshold shift is the vacuum step of a blank, which is the same stack with a layer of HfO₂, less this stack's. The learned potential is poor for open 4f shells, so it melted Y in place of Gd, and only the DFT relaxation tells the two apart. There Gd is trivalent, with its 4f electrons held in the core, so their levels are left out of the gap. Our DFT code has no PAW file of Eu, Gd or Yb with 4f in the core, so VASP calculated these cells. The undoped ones are our DFT code's.", "check_against_measurements": "This method missed its check: for six elements, differences between mean shifts were 0.32 V off, where 0.25 was allowed and predicting no change gives 0.44. That supports a large change's direction, and not its size. The other quantities are unchecked. Measured with Gd alone, in other stacks: about −0.35 V from a cap of unknown dose, though +0.11 V without the gate's silicon overlayer (Caraveo-Frescas et al., Applied Physics Letters, 2012). No measured shift was compared for Ge.", "limits": "There is no silicon channel, gate metal or fixed charge, and the layer was put at the interface by hand. The potentials have no explicit long-range electrostatics. PET-MAD's energies favour large dipoles more than r²SCAN's do, so it probably exaggerates differences between layers. The slab's free faces can set its gap. The melt's height is fixed by an assumed volume for each oxide, which the added thickness mostly repeats.", "note": "This is one small glass. Its step scatters from glass to glass by 0.6 to 1.2 V, depending on the layer, so only the mean of many is a prediction. A state's shares are of its weight inside VASP's PAW spheres, and another division would give other shares.", "zero_of_the_shifts": "The blank only adds HfO₂ to HfO₂, which should shift nothing, yet its vacuum step lies 0.26 ± 0.05 V from that of the stack with no layer, for an unknown cause. So the zero of these shifts is unsure by about that much, and those from the blank were mostly more negative than the measured ones. This layer's mean shift is negative from the blank and positive from the stack with no layer, so the calculation doesn't show which way it moves a threshold.", "threshold_shift_of_all_cells_V": {"mean": -0.176, "standard_error": 0.08, "cells": 125, "mean_from_the_stack_with_no_layer": 0.092}, "r2SCAN": {"vacuum_step_hafnia_less_silica_eV": -1.127, "slab_gap_eV": 4.193, "highest_filled_state_shares": {"Si": 0.0, "O": 0.94, "Hf": 0.03, "Gd": 0.01, "Ge": 0.01}, "lowest_empty_state_shares": {"Si": 0.03, "O": 0.44, "Hf": 0.17, "Gd": 0.06, "Ge": 0.31}, "threshold_shift_V": -0.121, "largest_force_left_eV_per_angstrom": 0.102, "dopants": {"Gd": {"effective_coordination_number": 5.52, "oxygen_bond_angstrom": 2.302, "share_of_its_oxygens_on_Si": 0.23, "share_of_its_oxygens_on_Hf": 0.54}, "Ge": {"effective_coordination_number": 3.96, "oxygen_bond_angstrom": 1.766, "share_of_its_oxygens_on_Si": 0.24, "share_of_its_oxygens_on_Hf": 0.52}}, "Si_O_Si_bridges": 45, "oxygens_on_one_Si": 6, "O_O_bonds": 0}, "structure_from_the_learned_potentials": {"cell_angstrom": [10.5, 10.5, 29.0], "elements": "Si O O O O O O Si O Si O O Si O Si Si O O O O O O O Si O Si Si Si O Si O O Si O Si O O O Si Si O O O O O O Si Si O O O O O O Si Si O O O O O Si Si O O O O Si O Si O Si Hf O O Hf O O Hf Hf Hf O O Hf O O Hf O O O O O O Hf Hf O O Hf O O O O O O O O Hf O O Hf O O Hf Hf O O Hf O O O O O O Hf O Hf O O O Hf O O O Hf Hf Hf Hf O O O O O Hf Hf Gd Ge Ge O O O O Ge O O O Ge O O Gd Ge Ge O O O O O O", "tags": "11101010101011101001100101010110001111101001011000011100110100110100000121111222111222112121221211121112111222122122121122212111121221212121222211111111111111111111111", "positions_angstrom": [[8.039, 3.96, 11.844], [3.134, 8.624, 11.537], [4.46, 1.028, 14.076], [4.388, 4.452, 6.021], [1.748, 6.487, 10.759], [7.135, 4.186, 5.954], [2.618, 1.766, 12.195], [8.097, 5.47, 6.329], [7.672, 2.378, 11.94], [2.338, 1.19, 5.765], [6.43, 1.403, 9.757], [5.652, 2.505, 7.398], [5.55, 7.463, 9.538], [6.844, 6.545, 9.872], [10.218, 5.424, 12.886], [0.326, 8.301, 8.39], [8.021, 8.551, 11.491], [5.387, 7.601, 7.998], [7.51, 8.94, 6.932], [6.454, 0.094, 12.06], [3.739, 6.199, 12.472], [2.685, 3.723, 7.733], [7.8, 0.941, 7.522], [2.517, 2.556, 10.78], [9.202, 10.196, 5.376], [6.408, 1.565, 11.37], [0.176, 9.542, 5.708], [2.437, 5.466, 11.842], [9.549, 5.746, 5.628], [3.975, 2.169, 13.051], [9.69, 6.627, 11.914], [5.148, 8.707, 5.736], [6.307, 1.23, 8.17], [0.181, 9.492, 7.322], [2.659, 7.723, 10.234], [7.25, 4.99, 12.774], [9.831, 8.236, 9.678], [4.06, 6.964, 9.893], [7.333, 5.199, 9.079], [5.132, 10.328, 5.993], [9.62, 4.039, 12.315], [1.743, 5.409, 5.793], [5.978, 4.854, 8.234], [2.83, 4.101, 11.121], [0.517, 6.892, 7.6], [3.484, 2.0, 9.555], [4.011, 7.795, 12.631], [0.481, 6.482, 6.026], [0.49, 7.967, 5.24], [2.345, 2.781, 5.307], [3.814, 0.568, 5.447], [5.828, 8.938, 10.14], [1.825, 8.526, 9.118], [1.519, 0.394, 16.435], [2.765, 4.144, 6.163], [6.256, 7.944, 6.668], [7.884, 4.234, 10.228], [3.582, 8.188, 14.127], [8.501, 5.274, 7.904], [5.092, 2.353, 11.881], [6.557, 0.323, 5.33], [7.849, 10.387, 6.261], [6.521, 9.075, 11.582], [10.469, 9.11, 12.239], [1.267, 0.123, 5.136], [1.203, 2.507, 9.742], [5.297, 0.058, 7.618], [2.272, 2.344, 8.478], [1.971, 1.234, 7.349], [5.749, 4.013, 6.844], [7.004, 6.656, 6.049], [9.546, 8.115, 11.282], [9.941, 2.189, 23.429], [4.301, 0.841, 16.754], [7.152, 3.846, 20.236], [0.566, 5.683, 19.671], [9.754, 0.383, 20.029], [3.543, 3.938, 23.856], [2.101, 7.436, 22.334], [4.692, 5.686, 23.422], [3.026, 3.808, 18.492], [7.046, 8.869, 17.958], [4.787, 7.182, 19.55], [9.94, 5.688, 23.438], [5.941, 5.687, 21.837], [5.983, 0.436, 23.804], [0.306, 2.113, 19.692], [1.788, 3.892, 20.218], [8.792, 7.439, 23.865], [10.136, 6.025, 17.585], [8.795, 0.445, 23.864], [1.795, 0.4, 20.038], [8.793, 3.937, 23.86], [4.69, 9.183, 23.428], [0.324, 9.3, 19.825], [0.691, 9.181, 21.853], [1.558, 9.026, 18.049], [8.262, 3.607, 18.209], [2.209, 5.728, 18.483], [0.734, 3.94, 23.802], [7.228, 7.465, 20.17], [3.91, 1.944, 19.128], [0.896, 4.087, 15.777], [3.219, 9.185, 22.04], [9.824, 4.047, 19.592], [9.877, 7.446, 19.669], [3.085, 7.614, 18.647], [8.47, 2.189, 22.04], [0.735, 0.438, 23.802], [7.356, 7.438, 22.331], [6.715, 2.449, 18.049], [3.543, 7.436, 23.855], [9.942, 9.187, 23.44], [6.073, 5.651, 19.792], [8.47, 9.19, 22.053], [3.215, 5.686, 22.039], [7.775, 9.309, 16.0], [0.698, 2.187, 21.847], [4.09, 9.514, 18.921], [6.602, 0.432, 20.146], [0.689, 5.691, 21.851], [3.222, 2.185, 22.046], [5.984, 3.943, 23.803], [5.77, 2.273, 19.727], [3.544, 0.434, 23.859], [5.948, 9.096, 19.633], [1.626, 2.306, 18.069], [3.66, 3.579, 13.829], [5.215, 5.859, 14.968], [7.358, 0.439, 22.336], [1.837, 7.54, 20.266], [8.468, 5.689, 22.05], [5.983, 7.433, 23.798], [8.448, 7.287, 18.179], [7.354, 3.939, 22.331], [2.904, 0.504, 18.097], [4.69, 2.186, 23.435], [9.548, 9.18, 17.372], [5.944, 2.193, 21.852], [8.169, 7.16, 16.218], [0.734, 7.438, 23.812], [5.944, 9.182, 21.846], [2.105, 3.936, 22.33], [2.107, 0.435, 22.332], [7.366, 6.59, 14.218], [4.558, 4.206, 15.21], [0.58, 9.416, 16.492], [6.079, 8.35, 15.285], [8.415, 8.618, 14.104], [1.31, 5.301, 12.986], [0.7, 8.398, 15.044], [5.421, 1.352, 15.548], [5.871, 3.062, 15.372], [7.38, 5.557, 18.271], [6.923, 0.527, 15.655], [4.575, 7.527, 15.397], [9.635, 5.832, 14.387], [8.792, 3.942, 16.28], [0.113, 2.128, 16.171], [10.068, 5.152, 16.028], [10.049, 9.232, 13.946], [5.658, 8.023, 12.524], [9.557, 2.039, 18.03], [4.692, 4.265, 19.516], [9.788, 0.096, 15.072], [3.687, 4.178, 16.68], [3.622, 7.48, 16.774]]}, "structure_after_r2SCAN": {"cell_angstrom": [10.5, 10.5, 29.0], "elements": "Si O O O O O O Si O Si O O Si O Si Si O O O O O O O Si O Si Si Si O Si O O Si O Si O O O Si Si O O O O O O Si Si O O O O O O Si Si O O O O O Si Si O O O O Si O Si O Si Hf O O Hf O O Hf Hf Hf O O Hf O O Hf O O O O O O Hf Hf O O Hf O O O O O O O O Hf O O Hf O O Hf Hf O O Hf O O O O O O Hf O Hf O O O Hf O O O Hf Hf Hf Hf O O O O O Hf Hf Gd Ge Ge O O O O Ge O O O Ge O O Gd Ge Ge O O O O O O", "tags": "11101010101011101001100101010110001111101001011000011100110100110100000121111222111222112121221211121112111222122122121122212111121221212121222211111111111111111111111", "positions_angstrom": [[7.952, 3.925, 11.828], [3.101, 8.616, 11.53], [4.287, 0.985, 14.117], [4.388, 4.452, 6.021], [1.67, 6.517, 10.785], [7.135, 4.186, 5.954], [2.516, 1.749, 12.176], [8.097, 5.47, 6.329], [7.591, 2.345, 11.936], [2.338, 1.19, 5.765], [6.377, 1.383, 9.765], [5.652, 2.505, 7.398], [5.496, 7.426, 9.541], [6.812, 6.53, 9.876], [10.088, 5.429, 12.922], [0.326, 8.301, 8.39], [7.933, 8.561, 11.446], [5.387, 7.601, 7.998], [7.51, 8.94, 6.932], [6.346, 0.071, 12.08], [3.642, 6.198, 12.488], [2.685, 3.723, 7.733], [7.8, 0.941, 7.522], [2.434, 2.569, 10.78], [9.202, 10.196, 5.376], [6.315, 1.536, 11.384], [0.176, 9.542, 5.708], [2.321, 5.48, 11.878], [9.549, 5.746, 5.628], [3.856, 2.126, 13.069], [9.577, 6.639, 11.948], [5.148, 8.707, 5.736], [6.307, 1.23, 8.17], [0.181, 9.492, 7.322], [2.626, 7.709, 10.233], [7.112, 4.929, 12.736], [9.835, 8.243, 9.696], [4.001, 6.911, 9.865], [7.328, 5.196, 9.08], [5.132, 10.328, 5.993], [9.524, 4.051, 12.297], [1.743, 5.409, 5.793], [5.978, 4.854, 8.234], [2.699, 4.114, 11.149], [0.517, 6.892, 7.6], [3.458, 2.029, 9.585], [3.92, 7.794, 12.668], [0.481, 6.482, 6.026], [0.49, 7.967, 5.24], [2.345, 2.781, 5.307], [3.814, 0.568, 5.447], [5.712, 8.89, 10.187], [1.821, 8.526, 9.107], [1.296, 0.242, 16.525], [2.765, 4.144, 6.163], [6.256, 7.944, 6.668], [7.847, 4.2, 10.212], [3.421, 8.17, 14.147], [8.501, 5.274, 7.904], [5.002, 2.313, 11.921], [6.557, 0.323, 5.33], [7.849, 10.387, 6.261], [6.429, 9.048, 11.618], [10.311, 9.11, 12.319], [1.267, 0.123, 5.136], [1.16, 2.501, 9.703], [5.297, 0.058, 7.618], [2.272, 2.344, 8.478], [1.971, 1.234, 7.349], [5.749, 4.013, 6.844], [7.004, 6.656, 6.049], [9.463, 8.121, 11.29], [9.633, 2.041, 23.46], [4.058, 0.702, 16.801], [6.882, 3.706, 20.272], [0.298, 5.557, 19.712], [9.505, 0.254, 20.05], [3.235, 3.79, 23.886], [1.792, 7.289, 22.364], [4.383, 5.538, 23.452], [2.761, 3.667, 18.552], [6.8, 8.74, 18.025], [4.534, 7.022, 19.525], [9.631, 5.54, 23.468], [5.633, 5.539, 21.867], [5.675, 0.288, 23.834], [0.043, 1.98, 19.732], [1.512, 3.748, 20.26], [8.483, 7.292, 23.895], [9.895, 5.932, 17.658], [8.486, 0.297, 23.894], [1.53, 0.254, 20.074], [8.484, 3.789, 23.89], [4.382, 9.036, 23.458], [0.058, 9.16, 19.863], [0.382, 9.034, 21.883], [1.29, 8.848, 18.112], [8.0, 3.496, 18.26], [1.951, 5.578, 18.545], [0.426, 3.792, 23.832], [6.935, 7.322, 20.222], [3.65, 1.808, 19.17], [0.664, 4.007, 15.831], [2.91, 9.037, 22.07], [9.562, 3.929, 19.635], [9.602, 7.316, 19.735], [2.814, 7.457, 18.682], [8.162, 2.042, 22.07], [0.426, 0.29, 23.833], [7.048, 7.291, 22.361], [6.459, 2.327, 18.093], [3.234, 7.288, 23.885], [9.633, 9.04, 23.47], [5.804, 5.508, 19.833], [8.161, 9.043, 22.083], [2.907, 5.539, 22.069], [7.53, 9.203, 16.078], [0.389, 2.039, 21.877], [3.816, 9.354, 18.964], [6.311, 0.284, 20.184], [0.381, 5.543, 21.881], [2.913, 2.038, 22.076], [5.676, 3.795, 23.833], [5.509, 2.136, 19.758], [3.235, 0.287, 23.889], [5.67, 8.949, 19.67], [1.367, 2.171, 18.127], [3.516, 3.538, 13.831], [4.968, 5.778, 15.058], [7.049, 0.292, 22.366], [1.568, 7.392, 20.302], [8.16, 5.542, 22.08], [5.674, 7.285, 23.829], [8.185, 7.165, 18.247], [7.046, 3.792, 22.361], [2.67, 0.363, 18.158], [4.381, 2.039, 23.465], [9.291, 9.06, 17.45], [5.635, 2.045, 21.882], [7.953, 7.055, 16.279], [0.425, 7.291, 23.842], [5.636, 9.035, 21.876], [1.797, 3.788, 22.36], [1.798, 0.288, 22.362], [7.136, 6.49, 14.261], [4.322, 4.116, 15.286], [0.333, 9.274, 16.568], [5.841, 8.255, 15.413], [8.162, 8.542, 14.147], [1.186, 5.334, 13.021], [0.45, 8.263, 15.11], [5.204, 1.267, 15.635], [5.651, 2.984, 15.467], [7.13, 5.44, 18.333], [6.703, 0.422, 15.728], [4.322, 7.451, 15.464], [9.449, 5.751, 14.416], [8.536, 3.891, 16.346], [-0.122, 2.011, 16.229], [9.837, 5.075, 16.082], [9.814, 9.129, 14.015], [5.573, 8.01, 12.593], [9.288, 1.942, 18.088], [4.438, 4.12, 19.542], [9.557, -0.029, 15.163], [3.427, 4.014, 16.739], [3.296, 7.366, 16.79]]}, "run_times": ["melt and quench of 2 cells with the learned potential PET-MAD, 64 runs (167 atoms): 2,115 to 6,260 s each on 4 vCPUs (AMD EPYC, Intel Xeon).", "r²SCAN relaxation in VASP, 127 runs (167 atoms): 898 to 16,058 s each on 16 vCPUs (AMD EPYC, Intel Xeon).", "HSE06 single point in VASP, 4 runs (167 atoms): 1,691 to 2,529 s each on 16 vCPUs (AMD EPYC).", "r²SCAN relaxation in VASP, with no result as it passed its time limit: 24,004 s on 16 vCPUs (AMD EPYC)."]}